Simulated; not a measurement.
{"formula": "LaRuAl11", "space_group": "C2/m", "property": "Bader charges", "method": {"name": "r²SCAN, with Bader's analysis of the density", "program": "our DFT code", "known_error": "In our tests on over 100 crystals, our DFT code's and VASP's mean charges of an element differed by 0.01 e in the median, and by about 0.3 e at most, in perchlorates, where our DFT code's match a calculation with all the electrons."}, "notes": ["Sites are numbered by element in the order of the structure's list, and are given only where an element's atoms differ by 0.05 e or more.", "A Bader charge is not an oxidation state: in a salt it's usually smaller, and in an alloy it also counts how the atoms share the space.", "Our own script averages the atoms' charges, and gives any maximum of the density on a bond between two like atoms of a non-metal or metalloid to those atoms.", "Electrons between the atoms, as in an electride, count as an atom's unless the density has a maximum there."], "structure": {"cell": {"a": 5.203, "b": 12.686, "c": 7.179, "beta": 110.42}, "sites": [["La", "2a", 0, 0, 0], ["Ru", "2d", 0, 0.5, 0.5], ["Al", "2c", 0, 0, 0.5], ["Al", "4e", 0.25, 0.25, 0], ["Al", "8j", 0.1111, 0.3895, 0.2323], ["Al", "8j", 0.1885, 0.174, 0.3609]], "relaxed_in": "r²SCAN", "starting_structure": "a calculated one from the Alexandria database"}, "values": {"mean_charges_e": {"La": 1.28, "Ru": -4.52, "Al": 0.29}, "charges_of_unlike_sites_e": {"Al1": 0.94, "Al2": -0.18, "Al3": 0.24, "Al4": 0.42}, "mean_basin_volumes_Å3": {"La": 22.1, "Ru": 34.6, "Al": 15.0}}, "ground_state": {"method": "r²SCAN", "program": "our DFT code", "energy_above_hull_meV_per_atom": 34, "magnetic_order": "none"}, "run_times": {"this_property": ["Our DFT code, r²SCAN single point with Bader charges (13 atoms, 384 k-points): 42 s on 16 vCPUs (AMD EPYC)."]}}